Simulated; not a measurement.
{"formula": "CdWSbO6", "space_group": "P4_2nm", "property": "magnetic ground state among collinear orders", "method": {"name": "r²SCAN+U (U = 3 eV on W)", "program": "dft", "known_error": "On oxides and halides with a U in our tests, it told rightly whether a magnet has a net moment or is an antiferromagnet in 158 of 184, missed measured ordered moments by 0.3 μB on average, and gave an order to 10 of 11 that really have none. Its competing phases and elements may have used any of our builds. Put on one zero, their energies agreed within 0.13 meV per atom in nine of ten, but about one magnetic run in fifty ended in another state."}, "notes": ["The moments are spins alone, and a site's is that within a sphere whose radius is about 0.4 of its atom's shortest bond. That holds only a third to three quarters of a 4d or 5d ion's spin.", "The values with spin–orbit coupling rest on a further run, with no atom moved and the spins started along c. All the others leave it out.", "The gap in r²SCAN+U may be too narrow, but a U on Mo or W can also open a gap in a crystal that is really a metal.", "The magnetic orders were compared without spin–orbit coupling, which is strong on W, and can change which is lowest.", "A U can give moments to a compound with one d electron that really has none, as it does the metal SrVO₃, and VO₂, whose ions really pair."], "caution": "Some of these results are doubtful; see the notes after them.", "values": {"magnetic_order": "antiferromagnetic", "kind_of_order_is_decided_in_this_method": true, "net_moment_μB_per_formula_unit": 0.0, "site_moments_μB": {"W": [0.43, -0.43]}, "with_spin_orbit": {"sizes_of_spin_moments_μB": {"W": 0.42}}, "without_it_on_the_same_k_points": {"sizes_of_spin_moments_μB": {"W": 0.43}}, "list_of_orders": [{"order": "the ground state's order (spins opposed in none of the W–W pairs at 4.76 Å and all at 5.90 Å)", "energy_meV_per_magnetic_atom": -4.0}, {"order": "spins opposed in all of the W–W pairs at 4.76 Å and half at 5.90 Å", "energy_meV_per_magnetic_atom": -4.0}, {"order": "spins opposed in half of the W–W pairs at 4.76 Å and half at 5.90 Å", "energy_meV_per_magnetic_atom": -3.0}, {"order": "spins opposed in none of the W–W pairs at 4.76 Å and half at 5.90 Å", "energy_meV_per_magnetic_atom": -2.2}, {"order": "parallel spins", "energy_meV_per_magnetic_atom": 0}]}, "structure": {"cell": {"a": 4.757, "c": 9.688}, "sites": [["Cd", "2a", 0, 0, 0], ["W", "2a", 0, 0, 0.3355], ["Sb", "2a", 0, 0, 0.666], ["O", "4c", 0.1779, 0.1779, 0.497], ["O", "4c", 0.2102, 0.2102, 0.1809], ["O", "4c", 0.2166, 0.2166, 0.8125]], "relaxed_in": "r²SCAN+U (U = 3 eV on W)", "starting_structure": "a calculated one from the Alexandria database"}, "ground_state": {"method": "r²SCAN+U", "program": "dft", "energy_above_hull_meV_per_atom": 96}, "notes_on_the_results": {"notes": ["By their coarse meshes of k-points, the list's energies can be several meV off.", "Spins are parallel out to 4.76 Å, and opposed in all of the W–W pairs at 5.90 Å and in none at 6.73 Å. The spins form alternating (001) layers, 4.8 Å apart.", "This is the lowest state found from eight collinear starts. The list's distances and energies, per W, are from rougher runs with fewer k-points, on the structure relaxed from parallel spins. With the full k-points, and relaxed only where that promised a gain, this state lies 4.0 meV per W below parallel spins. Relaxing this order promised next to no gain, so its structure is the one to which the parallel start relaxed. The list leaves out the state without moments, which lies at +660.", "The electrons with a U may settle in several states, and this is the lowest that a search found in this cell."]}}